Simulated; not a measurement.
{"formula": "KLi3O2", "space_group": "P2_1/c", "property": "orbital make-up of the electronic states", "method": {"name": "r²SCAN, with Löwdin's projections of the states", "program": "our DFT code", "known_error": "In our tests on 61 crystals, our DFT code and VASP agreed within 0.05 eV on a centre and 1 point on a share nine times in ten, but another choice of orbitals often changes a share by 10 to 60% of itself, and typically moves a centre by 0.1 eV, or by 0.3 for an early metal's d and 0.7 for a metal's p."}, "notes": ["Our DFT code projects the states on free atoms' orbitals, made orthogonal by Löwdin's method, and our own script averages over energy, so counts and shares are approximate.", "A shell's centre is the mean energy of the middle 80% of its filled states, over all its element's atoms, and its marks are the means around their 10% and 90% points. Its count includes its share of the bonds, so a formally empty shell has one too.", "What a shell has below the lowest energy that is counted, as in the 2s bands of N, O and F, is left out, so its count can be short.", "Energies are from the valence-band top, and states are counted down to −12 eV, or −17 for K 3p. A shell may have gaps between its marks, so its centre is a mean and needn't be a level. Weight in a distant band can pull a mark far out, and the centre too.", "The shares of the highest filled and the lowest empty state are means over any states that are degenerate with them. Those within 0.3 eV can differ, since a flatter band nearby can outweigh that state.", "The remaining notes are on the crystal's structure and ground state.", "The gap in r²SCAN is typically 20 to 30% too narrow, by our tests."], "caution": "Some of these results are doubtful; see the notes after them.", "values": {"filled_shells": {"K 3p": {"electrons_per_atom": 6.0, "centre_eV": -13.12, "lower_mark_eV": -13.4, "upper_mark_eV": -12.9}, "O 2p": {"electrons_per_atom": 5.5, "centre_eV": -0.87, "lower_mark_eV": -1.8, "upper_mark_eV": -0.2}}, "shares_within_0.3_eV_of_the_valence_band_top_percent": {"O 2p": 96, "the rest": 4}, "shares_within_0.3_eV_of_the_conduction_band_bottom_percent": {"O 2p": 8, "the rest": 92}, "shares_of_the_highest_filled_state_percent": {"O 2p": 98, "the rest": 2}, "shares_of_the_lowest_empty_state_percent": {"O 2p": 5, "the rest": 95}}, "structure": {"cell": {"a": 6.954, "b": 6.803, "c": 5.797, "beta": 89.73}, "sites": [["K", "4e", 0.0758, 0.1176, 0.2506], ["Li", "4e", 0.3022, 0.6271, 0.2506], ["Li", "4e", 0.4004, 0.5913, 0.6158], ["Li", "4e", 0.4018, 0.1532, 0.5599], ["O", "4e", 0.3122, 0.6442, 0.9328], ["O", "4e", 0.318, 0.1121, 0.895]], "relaxed_in": "r²SCAN", "starting_structure": "a calculated one from the Open Quantum Materials Database"}, "ground_state": {"method": "r²SCAN", "program": "our DFT code", "energy_above_hull_meV_per_atom": 44, "magnetic_order": "none"}, "notes_on_the_results": {"notes": ["The highest energy at which K 3p holds most of the states is −12.81 eV, and the next band begins 10.60 eV above that.", "The rest of the states lies in shells that aren't named, such as most elements' outer s, or in no orbital, as between the atoms. At the conduction-band bottom it is so large that the named shells are a poor description. Most metals' empty p shells aren't projected on, so their neighbours' counts and shares take in part of that weight."]}, "run_times": {"this_property": ["Our DFT code, r²SCAN single point with density of states (24 atoms, 80 k-points, 640-point k-mesh for the density of states): 70 s on 16 vCPUs (Intel Xeon)."]}}